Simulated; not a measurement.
{"formula": "Pb2CuPaS5", "space_group": "Cmc2_1", "property": "Bader charges", "method": {"name": "r²SCAN, with Bader's analysis of the density", "program": "our DFT code", "known_error": "In our tests on over 100 crystals, our DFT code's and VASP's mean charges of an element differed by 0.01 e in the median, and by about 0.3 e at most, in perchlorates, where our DFT code's match a calculation with all the electrons."}, "notes": ["Sites are numbered by element in the order of the structure's list, and are given only where an element's atoms differ by 0.05 e or more.", "A Bader charge is not an oxidation state: in a salt it's usually smaller, and in an alloy it also counts how the atoms share the space.", "Our own script averages the atoms' charges, and gives any maximum of the density on a bond between two like atoms of a non-metal or metalloid to those atoms.", "The values leave out spin–orbit coupling.", "The remaining notes are on the crystal's structure and ground state.", "Few compounds of Pa have been made, so a missing competing phase is likelier than usual.", "r²SCAN puts Cu's and Ag's filled d levels too high, so such a compound's gap is typically 0.6 to 1.1 eV too narrow, and can close.", "With spin–orbit coupling a gap in r²SCAN is usually too narrow, so it needn't be nearer the real one than the gap without."], "structure": {"cell": {"a": 3.996, "b": 17.135, "c": 12.686}, "sites": [["Pb", "4a", 0, 0.079, 0], ["Pb", "4a", 0, 0.1207, 0.3315], ["Cu", "4a", 0, 0.4323, 0.2365], ["Pa", "4a", 0, 0.2003, 0.6431], ["S", "4a", 0, 0.0481, 0.6429], ["S", "4a", 0, 0.2892, 0.0046], ["S", "4a", 0, 0.3022, 0.283], ["S", "4a", 0, 0.3548, 0.664], ["S", "4a", 0, 0.4962, 0.8887]], "relaxed_in": "r²SCAN", "starting_structure": "a calculated one from the Alexandria database"}, "values": {"mean_charges_e": {"Pb": 1.12, "Cu": 0.52, "Pa": 2.3, "S": -1.01}, "charges_of_unlike_sites_e": {"S1": -0.96, "S2": -1.05, "S3": -1.02, "S4": -1.04, "S5": -0.99}, "mean_basin_volumes_Å3": {"Pb": 24.9, "Cu": 13.4, "Pa": 18.6, "S": 27.1}}, "ground_state": {"method": "r²SCAN", "program": "our DFT code", "energy_above_hull_meV_per_atom": 0, "magnetic_order": "none"}, "run_times": {"this_property": ["Our DFT code, r²SCAN single point with Bader charges (18 atoms, 120 k-points): 62 s on 4 vCPUs (AMD EPYC)."]}}